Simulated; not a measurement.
{"formula": "Ca2Pd2In", "space_group": "C2/c", "property": "phonon-limited electrical resistivity", "method": {"name": "Harmonic phonons and their coupling to the electrons by linear response in r²SCAN, without spin–orbit coupling, and then the Boltzmann equation, whose result our own script scales to the converged plasma energy", "program": "dft", "known_error": "In our tests it gave 0.35 to 1.6 times the measured resistivities of 37 compounds, and typically 0.85 times."}, "notes": ["The mesh of phonons stands for a supercell 11 Å wide. The electrons' smearing of 0.4 eV, with which the phonons were calculated, can hide a weak charge-density wave. For the sums over the Fermi surface, the phonons and their coupling were interpolated onto a much denser mesh.", "The resistivity that is given without an axis is the inverse of the conductivity's mean over directions, the mean free path is a mean too, and the plasma energy a root mean square.", "The wire is a square one along the best of three directions at right angles, whose walls scatter every electron diffusely. Wires in other directions may differ: in our two tests on cubic metals, they gave up to 7% more in NiAl, and about twice as much in ReO₃.", "In our tests on 20 superconductors, λ in r²SCAN was typically 1.5 times the value inferred from experiment."], "caution": "Some of these results are doubtful; see the notes after them.", "values": {"resistivity_300K_microohm_cm": 20, "principal_resistivity_300K_microohm_cm": [12, 29, 30], "directions_of_principal_resistivity": ["at 8° to c", "along b", "at 7° to a"], "resistivity_rise_300K_percent_per_K": 0.35, "resistivity_77K_microohm_cm": 3.9, "resistivity_of_8nm_wire_along_best_of_three_axes_300K_microohm_cm": 40, "current_weighted_mean_free_path_300K_nm": 18, "drude_lifetime_300K_fs": 28, "electronic_thermal_conductivity_by_wiedemann_franz_300K_W_per_m_K": 37, "plasma_energy_eV": 2.9, "principal_plasma_energy_eV": [2.5, 2.5, 3.7], "directions_of_principal_plasma_energy": ["at 7° to a", "along b", "at 8° to c"], "root_mean_square_fermi_speed_1e6_m_per_s": 0.51, "states_of_both_spins_at_fermi_level_per_eV_per_atom": 0.29, "electron_phonon_coupling_lambda": 0.17, "transport_electron_phonon_coupling": 0.16, "phonon_energy_below_which_half_of_the_transport_coupling_lies_meV": 11, "phonon_energy_below_which_half_of_the_resistivity_at_77K_lies_meV": 9.8}, "structure": {"cell": {"a": 10.15, "b": 5.73, "c": 8.159, "beta": 104.76}, "sites": [["Ca", "8f", 0.1489, 0.1472, 0.1494], ["Pd", "8f", 0.1337, 0.362, 0.5028], ["In", "4e", 0, 0.652, 0.25]], "relaxed_in": "r²SCAN", "starting_structure": "a calculated one from the Materials Project"}, "ground_state": {"method": "r²SCAN", "program": "dft", "energy_above_hull_meV_per_atom": 0, "magnetic_order": "none"}, "notes_on_the_results": {"notes": ["In μΩ cm, the resistivity is 1207 times the transport coupling, λ_tr, over the square of the plasma energy in eV, times 0.98 for how fully 300 K excites the phonons, and times 0.92 for the rest: the current favours the states that scatter least, and the bands change within kT of the Fermi level. The rise with temperature and the value at 77 K are by Ziman's formula, which at 77 K lay 10 to 80% above the full Boltzmann equation in our tests.", "The mean free path isn't scaled to the converged plasma energy, and its convergence with the mesh for the Fermi surface wasn't checked. With an eighth of the points on the mesh for the Fermi surface, the resistivity comes out within 1%, and the wire's differs by under 1%. The full mesh's density of states is within 3% of the converged one. The phonons' own mesh wasn't refined. The phonons were calculated directly at none of the wavevectors that would double the primitive cell, so an instability there could be missed."]}, "run_times": {"this_property": ["r²SCAN single point (10 atoms, 48 k-points): 9 s on 4 vCPUs (AMD EPYC).", "r²SCAN single point (10 atoms, 405 k-points): 13 s on 16 vCPUs (AMD EPYC).", "r²SCAN relaxation (10 atoms, 192 k-points, 3 steps): 11 s on 16 vCPUs (AMD EPYC).", "r²SCAN DFPT electron–phonon coupling with its ground state, Boltzmann resistivity and Eliashberg equations (10 atoms, 243 k-points, 9-point q-mesh, 4,608-point fine k- and q-mesh): 27 min on 60 vCPUs (AMD EPYC).", "Together these used 27 vCPU-hours."]}}